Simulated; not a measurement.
{"material": "GaN with Zn on 8.33% of the cation sites and Ti on 8.33% of the cation sites, as a (0001) film at -2% biaxial strain", "series": ["GaN with 4 X on cation sites and 4 Ti on cation sites, in a cell of 48 formula units, as a film at -2% strain: the element X changes", "GaN with 4 Zn on cation sites and 4 Ti on cation sites, in a cell of 48 formula units, as a film: the strain changes", "GaN with 4 Zn on cation sites and 4 X on cation sites, in a cell of 48 formula units, as a film at -2% strain: the element X changes", "GaN with n Zn on cation sites and n Ti on cation sites, in a cell of 48 formula units, as a film at -2% strain: the number n changes"], "method": "Plane-wave PAW DFT in our DFT code, with static nuclei, in a neutral periodic cell of 48 formula units, Ga40Zn4Ti4N48. Structures were searched with the learned potential PET-MAD, which also proposed the steps, and relaxed on r²SCAN+rVV10's forces at the k-point (¼, ¼, ¼). Values in r²SCAN, PBEsol and LDA are each relaxed again in that functional, on its own lattice, and HSE06's are single points on the r²SCAN+rVV10 structures. Energies, gaps and charges are taken on four k-points that include Γ, after a search for lower electronic states, which also tries spin in the main method, and in the others if the gap is narrow. A gap is between the last filled and the first empty level there, a defect's included. The smooth cutoff is centred at 570 eV, or 510 eV in HSE06. The film is a bulk cell with no surfaces, whose plane is held at this strain from the same composition's stress-free wurtzite phase (positive is tensile). Its height is free. The cations are in one fixed quasi-random arrangement. Coordinations are Hoppe's effective ones, with their weighted bond lengths. The layered structure is the wurtzite's own cell, relaxed with each column's mean buckling held at zero, so it needn't be a minimum. Two cells' levels are lined up by the mean electrostatic potential at their N atoms. There is no vibrational, surface or interface energy.", "known_errors": ["The checks against measurements give mean differences, for r²SCAN+rVV10 unless another method is named. Our marks were set beforehand. A value's is in brackets, and changes between compositions or stresses have to be within 50% of their size, with 80% going the right way.", "The lattice constant a, against AlScN and GaScN films: 0.8% off on 13 values (mark 1%); the changes are 31% off; 9 of 9 go the right way. This met our marks.", "The ratio c/a, against AlScN, AlBN, GaScN and ZnMgO films: 0.9% off on 20 values (mark 1.5%); the changes are 33% off; 12 of 12 go the right way. This met our marks.", "The HSE06 gap, against AlScN, AlBN, AlYN and ZnMgO films: 12% off on 13 values (mark 10%); the changes are 39% off; 7 of 8 go the right way. This missed our marks.", "The dopant's share past which rock salt is lower than wurtzite, against where it first appears in films: 33% off on 4 values (mark 25%). This missed our marks. It's 49% against 35 to 40% in AlScN, 37% against 58% in ZnMgO, and 19% against 30% in AlCrN.", "Other dopants weren't checked, nor the effects of vacancies or strain.", "VASP's r²SCAN+rVV10 differs by 1% on 7 energies (of 339 meV per formula unit on average).", "In undoped crystals, on 33 energies (of 350 meV per formula unit on average), the differences from the RPA are 3% for r²SCAN+rVV10, 5% for r²SCAN, 9% for PBEsol, 6% for LDA and 4% for HSE06.", "A doped cell's stress-free phases are searched twice, the second time harder. So a lower form may remain.", "Another quasi-random arrangement of the dopants changed 36 energies between phases by 5% on average, and 27 meV per formula unit at most."], "energy_over_the_wurtzite_phase_meV_per_formula_unit": {"layered hexagonal (held flat)": {"r²SCAN+rVV10": 578.9, "r²SCAN": 566.7, "PBEsol": 547.8, "LDA": 577.3, "HSE06": 578.4, "methods_agree_on_the_sign": "yes"}}, "lowest_of_these": {"r²SCAN+rVV10": "wurtzite", "r²SCAN": "wurtzite", "PBEsol": "wurtzite", "LDA": "wurtzite", "HSE06": "wurtzite"}, "changes": {"from": "GaN with Zn on 8.33% of the cation sites and Ti on 8.33% of the cation sites, as a (0001) film at 0% biaxial strain", "the layered hexagonal (held flat) phase's energy over the wurtzite phase's, in meV per formula unit": {"r²SCAN+rVV10": 112.5, "r²SCAN": 103.7, "PBEsol": 106.8, "LDA": 115.2, "HSE06": 106.7, "methods_agree_on_the_sign": "yes"}, "the wurtzite phase's gap, in eV": {"r²SCAN+rVV10": -0.13, "r²SCAN": -0.13, "PBEsol": -0.14, "LDA": -0.15, "HSE06": -0.14, "methods_agree_on_the_sign": "yes"}, "the wurtzite phase's last filled and first empty levels, in eV": {"HSE06": [0.09, -0.05]}}, "phases": {"wurtzite": {"search": "PET-MAD relaxed 17 starts, of which 17 kept this phase, and r²SCAN+rVV10 refined 1.", "r²SCAN+rVV10": {"a_A": 3.132, "c_A": 5.235, "c_over_a": 1.672, "mean_u": 0.3722, "least_and_most_buckling_of_a_column_A": [0.64, 0.7], "volume_per_cation_site_A3": 22.23, "by_element": {"Ga": {"coordination": 4.0, "bond_A": 1.925, "bader_charge_e": 1.67}, "Zn": {"coordination": 4.0, "bond_A": 1.999, "bader_charge_e": 1.12}, "Ti": {"coordination": 4.0, "bond_A": 1.912, "bader_charge_e": 2.04}, "N": {"coordination": 4.0, "bond_A": 1.93, "bader_charge_e": -1.66}}, "mean_stress_in_the_plane_GPa": -8.9}, "r²SCAN": {"a_A": 3.139, "c_A": 5.246}, "PBEsol": {"a_A": 3.135, "c_A": 5.245}, "LDA": {"a_A": 3.106, "c_A": 5.199}, "gap_eV": {"r²SCAN+rVV10": 1.75, "r²SCAN": 1.77, "PBEsol": 1.47, "LDA": 1.41, "HSE06": 2.65}}, "layered hexagonal (held flat)": {"r²SCAN+rVV10": {"a_A": 3.132, "c_A": 5.152, "c_over_a": 1.645, "mean_u": 0.5, "least_and_most_buckling_of_a_column_A": [0.0, 0.0], "volume_per_cation_site_A3": 21.88, "by_element": {"Ga": {"coordination": 3.0, "bond_A": 1.82, "bader_charge_e": 1.69}, "Zn": {"coordination": 3.0, "bond_A": 1.863, "bader_charge_e": 1.1}, "Ti": {"coordination": 3.5, "bond_A": 1.866, "bader_charge_e": 2.06}, "N": {"coordination": 3.1, "bond_A": 1.828, "bader_charge_e": -1.67}}, "mean_stress_in_the_plane_GPa": -30.6}, "r²SCAN": {"a_A": 3.139, "c_A": 5.222}, "PBEsol": {"a_A": 3.135, "c_A": 5.178}, "LDA": {"a_A": 3.106, "c_A": 5.115}, "gap_eV": {"r²SCAN+rVV10": 2.15, "r²SCAN": 2.14, "PBEsol": 1.69, "LDA": 1.87, "HSE06": 2.96}, "last_filled_and_first_empty_levels'_shifts_from_the_wurtzite_phase_eV": {"HSE06": [0.03, 0.34]}}}, "r²SCAN+rVV10_structure_of_the_wurtzite_phase": {"cell_A": [[9.395, 0.0, 0.0], [0.0, 10.849, 0.0], [0.0, 0.0, 10.471]], "fractional_positions": {"Ga": "0.9982 0.9993 0.9983; 0.1674 0.2483 0.9983; 0.0023 0.1645 0.2512; 0.1656 0.4122 0.2515; 0.0021 0.9993 0.5018; 0.1686 0.2454 0.5028; 0.9999 0.1659 0.7503; 0.1674 0.4151 0.7492; 0.0013 0.5000 0.9956; 0.1663 0.7514 0.9951; 0.9997 0.6675 0.2538; 0.1665 0.9203 0.2520; 0.9997 0.5008 0.5049; 0.1634 0.7553 0.5040; 0.0011 0.6676 0.7493; 0.1675 0.9170 0.7504; 0.3352 0.9992 0.9971; 0.5012 0.2492 0.9979; 0.3336 0.1657 0.2508; 0.4986 0.4117 0.2511; 0.4989 0.2453 0.5036; 0.3352 0.1647 0.7502; 0.3332 0.4994 0.9971; 0.4989 0.7518 0.9911; 0.5009 0.9237 0.2530; 0.5014 0.7559 0.5031; 0.4991 0.9171 0.7497; 0.8316 0.2479 0.9953; 0.6647 0.1642 0.2519; 0.6656 0.9997 0.5017; 0.8336 0.2463 0.5029; 0.6647 0.1665 0.7504; 0.8319 0.4163 0.7500; 0.6645 0.4993 0.9922; 0.8339 0.7526 0.9948; 0.8328 0.9212 0.2530; 0.6681 0.4994 0.5043; 0.8354 0.7526 0.5030; 0.6661 0.6671 0.7478; 0.8335 0.9175 0.7504", "Zn": "0.3328 0.0008 0.5035; 0.4999 0.4154 0.7510; 0.3338 0.6676 0.7511; 0.6669 0.0003 0.9995", "Ti": "0.3317 0.6683 0.2460; 0.3331 0.4995 0.5000; 0.8344 0.4149 0.2490; 0.6680 0.6690 0.2487", "N": "0.9993 0.0001 0.1853; 0.1660 0.2496 0.1851; 0.0002 0.1668 0.4360; 0.1650 0.4167 0.4369; 0.0000 0.0011 0.6863; 0.1662 0.2489 0.6874; 0.9999 0.1670 0.9367; 0.1668 0.4158 0.9364; 0.9993 0.4995 0.1866; 0.1653 0.7493 0.1867; 0.9992 0.6648 0.4370; 0.1614 0.9146 0.4328; 0.9999 0.4992 0.6882; 0.1615 0.7525 0.6851; 0.0000 0.6656 0.9371; 0.1656 0.9173 0.9381; 0.3330 0.9995 0.1847; 0.5008 0.2493 0.1861; 0.3331 0.1729 0.4323; 0.5025 0.4171 0.4363; 0.3323 0.9993 0.6929; 0.4996 0.2450 0.6845; 0.3334 0.1671 0.9375; 0.4980 0.4171 0.9439; 0.3317 0.5003 0.1909; 0.5007 0.7499 0.1868; 0.3328 0.6684 0.4306; 0.5047 0.9151 0.4339; 0.3269 0.4971 0.6740; 0.5053 0.7515 0.6833; 0.3318 0.6651 0.9450; 0.4961 0.9143 0.9342; 0.6679 0.0005 0.1914; 0.8339 0.2517 0.1867; 0.6676 0.1676 0.4367; 0.8350 0.4154 0.4325; 0.6680 0.0001 0.6862; 0.8339 0.2505 0.6864; 0.6665 0.1721 0.9337; 0.8341 0.4173 0.9378; 0.6676 0.5010 0.1876; 0.8333 0.7502 0.1865; 0.6686 0.6657 0.4308; 0.8342 0.9169 0.4377; 0.6722 0.5025 0.6845; 0.8340 0.7500 0.6863; 0.6673 0.6665 0.9368; 0.8385 0.9144 0.9334"}}, "run_times": ["one phase's search with PET-MAD, and its r²SCAN+rVV10 relaxations in our DFT code (96 atoms): 126 s on 4 vCPUs (AMD EPYC).", "one phase's search with PET-MAD, and its r²SCAN+rVV10 relaxations in our DFT code (96 atoms): 123 s on 8 vCPUs (AMD EPYC).", "one phase's r²SCAN+rVV10 relaxations in our DFT code as a clamped film, with starts and steps from PET-MAD (96 atoms): 106 s on 8 vCPUs (AMD EPYC).", "one route's r²SCAN+rVV10 relaxations and elastic bands in our DFT code, with starts and steps from PET-MAD (96 atoms): 1,137 s on 8 vCPUs (AMD EPYC 9755).", "r²SCAN+rVV10 single points in our DFT code, with a search for lower electronic states and Bader charges (96 atoms): 746 s on 8 vCPUs (AMD EPYC 9755).", "the phases, bands and saddle relaxed again in r²SCAN, in our DFT code, with steps from PET-MAD (96 atoms): 859 s on 8 vCPUs (AMD EPYC 9755).", "r²SCAN single points in our DFT code, with a search for lower electronic states (96 atoms): 383 s on 8 vCPUs (AMD EPYC 9755).", "the phases, bands and saddle relaxed again in PBEsol, in our DFT code, with steps from PET-MAD (96 atoms): 370 s on 8 vCPUs (AMD EPYC 9755).", "PBEsol single points in our DFT code, with a search for lower electronic states (96 atoms): 76 s on 8 vCPUs (AMD EPYC 9755).", "the phases, bands and saddle relaxed again in LDA, in our DFT code, with steps from PET-MAD (96 atoms): 593 s on 8 vCPUs (AMD EPYC 9755).", "LDA single points in our DFT code, with a search for lower electronic states (96 atoms): 98 s on 8 vCPUs (AMD EPYC 9755).", "HSE06 single points in our DFT code, with a search for lower electronic states (96 atoms): 32 s on one H100."]}